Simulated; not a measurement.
{"material": "amorphous Y₀.₆Al₀.₄O₁.₅ on SiGe", "family": "amorphous insulators on silicon, germanium and other cubic channels", "design": {"channel": "SiGe", "host": "Y", "guest": "Al", "share": 0.4, "nitrogen": 0}, "what": "one periodic stack of amorphous Y₀.₆Al₀.₄O₁.₅ and SiGe(001), with two interfaces", "formula": "Al20Y30Ge44O91Si44", "method": "A stack is periodic, with two abrupt interfaces on SiGe(001), and has no native oxide, interlayer, hydrogen or fixed charge. The insulator has just enough extra anions to take the electrons of the faces' cut bonds. The channel is an unstrained, ordered cell of eight atoms, and not a random alloy. The insulator was melted and quenched between the faces by the learned potential PET-MAD, with every mass set to 25 u, under restraints that keep the channel whole, its back bonds free of anions, the anions apart and the film unpolarised. Then r²SCAN relaxed it for up to about eight steps at one k-point, with the channel's inner planes held, and lined up the two sides by the potentials at their atoms. The insulator's edges are medians over 6 cells of the glass alone, which PET-MAD quenched and r²SCAN relaxed. They are from PBE0 with 1/ε∞ of exact exchange, in one snapshot of PET-MAD's zero-point and 300 K vibrations. The channel's edges are HSE06's at r²SCAN's lattice, with the valence edge raised as spin–orbit coupling raises r²SCAN's. The code is our DFT code, but for the channel's lattice and spin–orbit shift and the glass's ε∞, which are VASP's.", "check_against_measurements": {"summary": "This method failed its check, against internal photoemission from one group on 12 channels and photoemission from seven groups on silicon. Between channels, a change in the insulator's conduction edge over the channel's valence edge was 0.68 eV off (root mean square), where 0.5 was allowed and predicting no change gives 0.70. A change of insulator was 0.69 eV off for electrons, against 0.64, and 0.87 for holes, against 0.92. Without silica, both were about twice as far off as predicting no change. Against internal photoemission, the conduction edges of insulators other than silica lay 0.5 eV too low on silicon, on average, and 0.5 eV too high on germanium. Barriers for holes were 0.7 eV too high on average, and Al₂O₃'s and HfO₂'s on silicon 0.9 to 2.3 eV too high. Nine of the alloy channels weren't compared, SiGe among them. The channel's gap, which the barrier for electrons subtracts, is unchecked, as are the density, the permittivity and the bonds.", "properties": {}}, "caveats": ["The potential feels no long-range field, and it sets where the ions near the interface end up, and so the interface's dipole. Melting eight pairs again in r²SCAN moved their mean barriers by up to 0.7 eV, and the standard errors leave that out.", "A stack has a gap if r²SCAN gives it over 0.3 eV at its one k-point. The others are averaged in, and the mean is unsound if they are the majority.", "By our own rule, a cell is partly crystallised if its cations' strongest Bragg peak is over half a perfect crystal's. Glassy ones have 0.15 to 0.4 of it, and some lie between.", "The hybrid's gaps of these glasses can miss those of real films by about 2 eV either way. Silica's is 9.9 eV against a measured 8.9 (Afanas'ev and Stesmans, 2000)."], "this_stack": {"electron_barrier_ev": 2.313, "hole_barrier_ev": 3.011, "r2scan_gap_at_one_k_point_ev": 1.069}, "mean_of_all_stacks": {"electron_barrier_ev": 2.081, "hole_barrier_ev": 3.243, "percent_with_a_gap": 100.0}, "partly_crystallised": false, "strongest_bragg_peak_of_the_cations": 0.185, "mean_atom_of_the_channel_faces": {"bonds_to_insulator_anions": 2.062, "bonds_to_insulator_cations": 0.0, "bonds_along_the_face": 0.0, "share_with_under_four_bonds": 0.0}, "largest_force_left_ev_angstrom": 0.234, "quench_ps": 13.8, "structure_from_learned_potential": {"lattice_angstrom": [[11.106, 0.0, 0.0], [0.0, 11.106, 0.0], [0.0, 0.0, 31.8]], "sites_fractional": [["Si", 0.0211, 0.0166, 0.4381], ["Ge", 0.219, 0.2401, 0.4299], ["Si", 0.0151, 0.5214, 0.4325], ["Ge", 0.2328, 0.735, 0.4356], ["Si", 0.4942, 0.0053, 0.4346], ["Ge", 0.704, 0.2235, 0.4381], ["Si", 0.5027, 0.5165, 0.4332], ["Ge", 0.721, 0.7321, 0.4414], ["Si", 0.1055, 0.3769, 0.3881], ["Ge", 0.3723, 0.1261, 0.3912], ["Si", 0.1147, 0.8757, 0.3935], ["Ge", 0.374, 0.6285, 0.3895], ["Si", 0.6102, 0.3732, 0.3931], ["Ge", 0.872, 0.1218, 0.3975], ["Si", 0.6125, 0.8722, 0.3942], ["Ge", 0.8731, 0.6332, 0.3944], ["Si", 0.9912, 0.2434, 0.3487], ["Ge", 0.244, 0.9971, 0.3495], ["Si", 0.9994, 0.7505, 0.3492], ["Ge", 0.2444, 0.4977, 0.3484], ["Si", 0.4985, 0.2484, 0.3483], ["Ge", 0.7449, 0.9973, 0.3516], ["Si", 0.5019, 0.7497, 0.3481], ["Ge", 0.7458, 0.499, 0.3512], ["Si", 0.1223, 0.125, 0.3056], ["Ge", 0.3778, 0.375, 0.3056], ["Si", 0.1223, 0.625, 0.3056], ["Ge", 0.3778, 0.875, 0.3056], ["Si", 0.6223, 0.125, 0.3056], ["Ge", 0.8778, 0.375, 0.3056], ["Si", 0.6223, 0.625, 0.3056], ["Ge", 0.8778, 0.875, 0.3056], ["Si", 0.0027, 0.0, 0.2619], ["Ge", 0.2472, 0.25, 0.2619], ["Si", 0.0027, 0.5, 0.2619], ["Ge", 0.2472, 0.75, 0.2619], ["Si", 0.5027, 0.0, 0.2619], ["Ge", 0.7472, 0.25, 0.2619], ["Si", 0.5027, 0.5, 0.2619], ["Ge", 0.7472, 0.75, 0.2619], ["Si", 0.1223, 0.375, 0.2183], ["Ge", 0.3778, 0.125, 0.2183], ["Si", 0.1223, 0.875, 0.2183], ["Ge", 0.3778, 0.625, 0.2183], ["Si", 0.6223, 0.375, 0.2183], ["Ge", 0.8778, 0.125, 0.2183], ["Si", 0.6223, 0.875, 0.2183], ["Ge", 0.8778, 0.625, 0.2183], ["Si", 0.0027, 0.25, 0.1746], ["Ge", 0.2472, 0.0, 0.1746], ["Si", 0.0027, 0.75, 0.1746], ["Ge", 0.2472, 0.5, 0.1746], ["Si", 0.5027, 0.25, 0.1746], ["Ge", 0.7472, 0.0, 0.1746], ["Si", 0.5027, 0.75, 0.1746], ["Ge", 0.7472, 0.5, 0.1746], ["Si", 0.1223, 0.125, 0.131], ["Ge", 0.3778, 0.375, 0.131], ["Si", 0.1223, 0.625, 0.131], ["Ge", 0.3778, 0.875, 0.131], ["Si", 0.6223, 0.125, 0.131], ["Ge", 0.8778, 0.375, 0.131], ["Si", 0.6223, 0.625, 0.131], ["Ge", 0.8778, 0.875, 0.131], ["Si", 0.0052, 0.0041, 0.0855], ["Ge", 0.2573, 0.2429, 0.0855], ["Si", 0.0061, 0.5019, 0.0874], ["Ge", 0.2518, 0.7527, 0.083], ["Si", 0.5009, 0.0068, 0.0839], ["Ge", 0.75, 0.2508, 0.085], ["Si", 0.5069, 0.5001, 0.0885], ["Ge", 0.7436, 0.7556, 0.087], ["Si", 0.1375, 0.3841, 0.0457], ["Ge", 0.38, 0.1229, 0.0344], ["Si", 0.1227, 0.8852, 0.0379], ["Ge", 0.4043, 0.6343, 0.0431], ["Si", 0.621, 0.3789, 0.0427], ["Ge", 0.8975, 0.1426, 0.0403], ["Si", 0.6234, 0.8811, 0.0397], ["Ge", 0.8857, 0.6366, 0.0465], ["Si", 0.0467, 0.2568, 0.9967], ["Ge", 0.1859, 0.0136, 0.9759], ["Si", 0.9736, 0.7792, 0.9992], ["Ge", 0.2849, 0.4945, 0.0035], ["Si", 0.4869, 0.2881, 0.9928], ["Ge", 0.7696, 0.005, 0.0005], ["Si", 0.5411, 0.7302, 0.9931], ["Ge", 0.7494, 0.5201, 0.0042], ["Al", 0.3838, 0.0125, 0.901], ["O", 0.1421, 0.1281, 0.5503], ["O", 0.2959, 0.6018, 0.7743], ["O", 0.4989, 0.4194, 0.8247], ["O", 0.6097, 0.6075, 0.452], ["Y", 0.5956, 0.9773, 0.7563], ["O", 0.2439, 0.8034, 0.5947], ["O", 0.102, 0.6058, 0.5762], ["O", 0.95, 0.0364, 0.7913], ["O", 0.9633, 0.2453, 0.5086], ["O", 0.7734, 0.5952, 0.708], ["Al", 0.0633, 0.1553, 0.7894], ["Al", 0.448, 0.4961, 0.6364], ["O", 0.6641, 0.3857, 0.7208], ["O", 0.1256, 0.1192, 0.7415], ["O", 0.0354, 0.0236, 0.6678], ["O", 0.4303, 0.9814, 0.7176], ["O", 0.3953, 0.6487, 0.8751], ["Y", 0.0956, 0.6755, 0.7521], ["O", 0.1392, 0.5953, 0.4466], ["Y", 0.4995, 0.296, 0.8838], ["O", 0.0106, 0.536, 0.7109], ["O", 0.1641, 0.1777, 0.9797], ["O", 0.5392, 0.9856, 0.8905], ["O", 0.895, 0.2721, 0.8731], ["O", 0.7507, 0.7854, 0.586], ["O", 0.2672, 0.2595, 0.6558], ["Y", 0.7701, 0.293, 0.9232], ["O", 0.1264, 0.1161, 0.4469], ["O", 0.5361, 0.8013, 0.5409], ["Al", 0.6607, 0.0728, 0.6361], ["Y", 0.2476, 0.5141, 0.5047], ["O", 0.7949, 0.0176, 0.6566], ["O", 0.821, 0.4834, 0.9551], ["Y", 0.9829, 0.3983, 0.8345], ["O", 0.8822, 0.8905, 0.9847], ["O", 0.8961, 0.272, 0.6867], ["O", 0.5694, 0.2673, 0.9512], ["O", 0.9968, 0.7462, 0.6597], ["O", 0.3816, 0.3837, 0.9771], ["O", 0.8227, 0.0206, 0.8708], ["Al", 0.6922, 0.8432, 0.5392], ["O", 0.72, 0.1443, 0.7497], ["O", 0.6423, 0.1662, 0.5905], ["O", 0.2131, 0.7908, 0.7164], ["Y", 0.9331, 0.067, 0.5372], ["Al", 0.606, 0.2899, 0.6228], ["O", 0.297, 0.5506, 0.6336], ["Al", 0.9104, 0.6229, 0.6786], ["O", 0.1201, 0.214, 0.8344], ["O", 0.1404, 0.4161, 0.8827], ["O", 0.255, 0.3523, 0.7378], ["Y", 0.2919, 0.7522, 0.9219], ["O", 0.5937, 0.1059, 0.4511], ["Al", 0.7346, 0.5128, 0.6055], ["O", 0.9663, 0.8206, 0.8493], ["O", 0.4498, 0.7748, 0.6684], ["Y", 0.9228, 0.1012, 0.7177], ["O", 0.4322, 0.4868, 0.4771], ["O", 0.1456, 0.6679, 0.8841], ["Y", 0.7364, 0.6274, 0.9074], ["O", 0.5037, 0.8283, 0.7891], ["Al", 0.015, 0.6728, 0.8537], ["O", 0.9478, 0.2694, 0.7784], ["Y", 0.5792, 0.1142, 0.5276], ["Y", 0.2628, 0.553, 0.8425], ["O", 0.555, 0.6065, 0.7434], ["Y", 0.3565, 0.8769, 0.5364], ["O", 0.9246, 0.7707, 0.7674], ["O", 0.0447, 0.3927, 0.635], ["O", 0.9698, 0.9609, 0.4804], ["O", 0.7293, 0.9944, 0.5313], ["O", 0.9716, 0.9331, 0.5887], ["Al", 0.0547, 0.4553, 0.5848], ["O", 0.3184, 0.9642, 0.9505], ["Y", 0.0443, 0.5237, 0.9336], ["Al", 0.4321, 0.933, 0.665], ["O", 0.0657, 0.5789, 0.8122], ["O", 0.3032, 0.0103, 0.647], ["O", 0.6526, 0.6366, 0.979], ["Y", 0.144, 0.2164, 0.9], ["Y", 0.1935, 0.4237, 0.6791], ["O", 0.6002, 0.1917, 0.6681], ["Y", 0.4024, 0.746, 0.7372], ["O", 0.6588, 0.6444, 0.839], ["O", 0.0887, 0.0168, 0.9288], ["Y", 0.5427, 0.61, 0.5242], ["O", 0.3366, 0.8855, 0.8727], ["Al", 0.9295, 0.0349, 0.6283], ["O", 0.2773, 0.7387, 0.4886], ["Al", 0.9009, 0.3112, 0.6308], ["Y", 0.797, 0.1611, 0.8243], ["Y", 0.8545, 0.4051, 0.7374], ["O", 0.6656, 0.8384, 0.716], ["O", 0.9984, 0.316, 0.9528], ["O", 0.3594, 0.5999, 0.5532], ["O", 0.4741, 0.7603, 0.9504], ["Y", 0.281, 0.1522, 0.5988], ["O", 0.0006, 0.7252, 0.9525], ["Y", 0.7144, 0.7154, 0.7688], ["Al", 0.2537, 0.647, 0.5922], ["O", 0.9021, 0.4257, 0.5766], ["Al", 0.6145, 0.5256, 0.6997], ["O", 0.7301, 0.8289, 0.9073], ["O", 0.2199, 0.5757, 0.9614], ["O", 0.4851, 0.3723, 0.605], ["O", 0.8442, 0.6028, 0.6289], ["Al", 0.6155, 0.2369, 0.7216], ["O", 0.4083, 0.0622, 0.5562], ["O", 0.6553, 0.2015, 0.8695], ["O", 0.9488, 0.4845, 0.4748], ["O", 0.7786, 0.4427, 0.8029], ["O", 0.6868, 0.5138, 0.5527], ["Al", 0.6911, 0.9885, 0.9019], ["O", 0.4588, 0.4635, 0.6897], ["O", 0.7419, 0.3692, 0.6292], ["Y", 0.4243, 0.4272, 0.7575], ["O", 0.7404, 0.7516, 0.4959], ["O", 0.4751, 0.2274, 0.7455], ["O", 0.6021, 0.5723, 0.6398], ["Al", 0.1183, 0.256, 0.5194], ["Al", 0.8963, 0.8898, 0.8047], ["O", 0.6959, 0.2669, 0.4923], ["O", 0.913, 0.1734, 0.602], ["O", 0.7385, 0.9014, 0.7994], ["Y", 0.3025, 0.1603, 0.7144], ["Y", 0.5144, 0.7987, 0.8557], ["O", 0.9162, 0.5739, 0.8802], ["O", 0.2253, 0.3103, 0.4804], ["Y", 0.8312, 0.393, 0.5165], ["O", 0.5616, 0.9542, 0.6338], ["O", 0.3425, 0.1663, 0.8931], ["Y", 0.9437, 0.7415, 0.5921], ["Y", 0.157, 0.8718, 0.6582], ["O", 0.1548, 0.3859, 0.5499], ["O", 0.4313, 0.9554, 0.4758], ["Y", 0.9311, 0.9072, 0.9115], ["Al", 0.6486, 0.4836, 0.8338], ["O", 0.6625, 0.4423, 0.8885], ["Y", 0.6473, 0.7802, 0.651], ["O", 0.7495, 0.0648, 0.9483]]}, "structure_after_r2scan": {"lattice_angstrom": [[11.106, 0.0, 0.0], [0.0, 11.106, 0.0], [0.0, 0.0, 31.8]], "sites_fractional": [["Si", 0.0203, 0.0122, 0.4394], ["Ge", 0.2185, 0.2339, 0.4324], ["Si", 0.0132, 0.5115, 0.433], ["Ge", 0.2292, 0.7254, 0.4378], ["Si", 0.5035, 0.9999, 0.4369], ["Ge", 0.7086, 0.2224, 0.4392], ["Si", 0.5031, 0.5106, 0.4333], ["Ge", 0.7233, 0.7212, 0.4423], ["Si", 0.11, 0.371, 0.389], ["Ge", 0.3743, 0.121, 0.3944], ["Si", 0.1156, 0.871, 0.3951], ["Ge", 0.3725, 0.6251, 0.3908], ["Si", 0.6109, 0.3676, 0.3935], ["Ge", 0.8733, 0.1204, 0.3982], ["Si", 0.6149, 0.8642, 0.3956], ["Ge", 0.8745, 0.6284, 0.3946], ["Si", 0.9913, 0.2424, 0.3488], ["Ge", 0.244, 0.9953, 0.3504], ["Si", 0.9985, 0.7495, 0.3495], ["Ge", 0.2435, 0.4957, 0.3484], ["Si", 0.4959, 0.2448, 0.3488], ["Ge", 0.7441, 0.995, 0.352], ["Si", 0.5, 0.7475, 0.3485], ["Ge", 0.7447, 0.4965, 0.3512], ["Si", 0.1223, 0.125, 0.3056], ["Ge", 0.3778, 0.375, 0.3056], ["Si", 0.1223, 0.625, 0.3056], ["Ge", 0.3778, 0.875, 0.3056], ["Si", 0.6223, 0.125, 0.3056], ["Ge", 0.8778, 0.375, 0.3056], ["Si", 0.6223, 0.625, 0.3056], ["Ge", 0.8778, 0.875, 0.3056], ["Si", 0.0027, 0.0, 0.2619], ["Ge", 0.2472, 0.25, 0.2619], ["Si", 0.0027, 0.5, 0.2619], ["Ge", 0.2472, 0.75, 0.2619], ["Si", 0.5027, 0.0, 0.2619], ["Ge", 0.7472, 0.25, 0.2619], ["Si", 0.5027, 0.5, 0.2619], ["Ge", 0.7472, 0.75, 0.2619], ["Si", 0.1223, 0.375, 0.2183], ["Ge", 0.3778, 0.125, 0.2183], ["Si", 0.1223, 0.875, 0.2183], ["Ge", 0.3778, 0.625, 0.2183], ["Si", 0.6223, 0.375, 0.2183], ["Ge", 0.8778, 0.125, 0.2183], ["Si", 0.6223, 0.875, 0.2183], ["Ge", 0.8778, 0.625, 0.2183], ["Si", 0.0027, 0.25, 0.1746], ["Ge", 0.2472, 0.0, 0.1746], ["Si", 0.0027, 0.75, 0.1746], ["Ge", 0.2472, 0.5, 0.1746], ["Si", 0.5027, 0.25, 0.1746], ["Ge", 0.7472, 0.0, 0.1746], ["Si", 0.5027, 0.75, 0.1746], ["Ge", 0.7472, 0.5, 0.1746], ["Si", 0.1223, 0.125, 0.131], ["Ge", 0.3778, 0.375, 0.131], ["Si", 0.1223, 0.625, 0.131], ["Ge", 0.3778, 0.875, 0.131], ["Si", 0.6223, 0.125, 0.131], ["Ge", 0.8778, 0.375, 0.131], ["Si", 0.6223, 0.625, 0.131], ["Ge", 0.8778, 0.875, 0.131], ["Si", 0.0041, 0.0002, 0.0867], ["Ge", 0.2578, 0.239, 0.0863], ["Si", 0.0061, 0.4991, 0.0888], ["Ge", 0.2515, 0.7503, 0.0845], ["Si", 0.4991, 0.0037, 0.0842], ["Ge", 0.7504, 0.2484, 0.0865], ["Si", 0.506, 0.4994, 0.0896], ["Ge", 0.7434, 0.7537, 0.0877], ["Si", 0.1326, 0.3765, 0.0476], ["Ge", 0.3701, 0.1105, 0.0345], ["Si", 0.1171, 0.8734, 0.0406], ["Ge", 0.3983, 0.6287, 0.044], ["Si", 0.6163, 0.3707, 0.0452], ["Ge", 0.891, 0.133, 0.0415], ["Si", 0.6178, 0.873, 0.0402], ["Ge", 0.8804, 0.6258, 0.0483], ["Si", 0.0408, 0.2451, 0.0003], ["Ge", 0.1872, 0.0007, 0.9826], ["Si", 0.9707, 0.7644, 0.0024], ["Ge", 0.2829, 0.481, 0.0064], ["Si", 0.4829, 0.2726, 0.9978], ["Ge", 0.7671, 0.9903, 0.0023], ["Si", 0.5363, 0.7204, 0.9941], ["Ge", 0.7422, 0.5097, 0.0078], ["Al", 0.3761, 0.9869, 0.9049], ["O", 0.1533, 0.1187, 0.5541], ["O", 0.2951, 0.5705, 0.7793], ["O", 0.4951, 0.382, 0.8305], ["O", 0.6108, 0.5983, 0.4532], ["Y", 0.5971, 0.9462, 0.7601], ["O", 0.2736, 0.7827, 0.5997], ["O", 0.1164, 0.5991, 0.5864], ["O", 0.9494, 0.0108, 0.7951], ["O", 0.9615, 0.2338, 0.5201], ["O", 0.7759, 0.5624, 0.7185], ["Al", 0.0656, 0.1277, 0.794], ["Al", 0.454, 0.4579, 0.6422], ["O", 0.6705, 0.3533, 0.7222], ["O", 0.1271, 0.0887, 0.7463], ["O", 0.039, 0.9833, 0.6733], ["O", 0.4313, 0.9491, 0.7225], ["O", 0.3926, 0.6248, 0.88], ["Y", 0.0979, 0.6464, 0.7563], ["O", 0.1323, 0.5884, 0.4511], ["Y", 0.4986, 0.2603, 0.8895], ["O", 0.0103, 0.506, 0.7155], ["O", 0.1579, 0.167, 0.9836], ["O", 0.5311, 0.9644, 0.8952], ["O", 0.8949, 0.2468, 0.8784], ["O", 0.749, 0.7588, 0.5878], ["O", 0.259, 0.2321, 0.6588], ["Y", 0.7734, 0.273, 0.9293], ["O", 0.1234, 0.113, 0.4503], ["O", 0.5436, 0.7797, 0.5408], ["Al", 0.6677, 0.0397, 0.6378], ["Y", 0.2492, 0.5039, 0.5058], ["O", 0.7989, 0.9774, 0.6588], ["O", 0.8137, 0.4672, 0.9595], ["Y", 0.9847, 0.3717, 0.8395], ["O", 0.8744, 0.8708, 0.9885], ["O", 0.9061, 0.2388, 0.6937], ["O", 0.5658, 0.2438, 0.9566], ["O", 0.0013, 0.7152, 0.6659], ["O", 0.3797, 0.3696, 0.9814], ["O", 0.8252, 0.9967, 0.8705], ["Al", 0.6995, 0.8209, 0.5404], ["O", 0.721, 0.1147, 0.7539], ["O", 0.6554, 0.1353, 0.5926], ["O", 0.2183, 0.7576, 0.7204], ["Y", 0.9411, 0.0448, 0.542], ["Al", 0.6246, 0.2611, 0.6242], ["O", 0.3063, 0.5185, 0.6368], ["Al", 0.907, 0.6008, 0.6869], ["O", 0.1217, 0.1853, 0.8393], ["O", 0.1374, 0.3905, 0.8878], ["O", 0.2504, 0.3229, 0.7396], ["Y", 0.2837, 0.7323, 0.9251], ["O", 0.6089, 0.0966, 0.4511], ["Al", 0.7476, 0.4939, 0.6074], ["O", 0.9658, 0.7972, 0.8548], ["O", 0.452, 0.7446, 0.6731], ["Y", 0.928, 0.0625, 0.7226], ["O", 0.4322, 0.4764, 0.4768], ["O", 0.142, 0.6412, 0.8876], ["Y", 0.7332, 0.6052, 0.9098], ["O", 0.5086, 0.7963, 0.7945], ["Al", 0.0123, 0.6486, 0.8567], ["O", 0.9519, 0.2429, 0.7842], ["Y", 0.5876, 0.0917, 0.5282], ["Y", 0.2625, 0.526, 0.8477], ["O", 0.5547, 0.5709, 0.7505], ["Y", 0.3674, 0.8594, 0.5395], ["O", 0.9277, 0.7434, 0.7736], ["O", 0.0319, 0.3724, 0.6334], ["O", 0.9722, 0.9561, 0.4821], ["O", 0.7384, 0.9724, 0.5341], ["O", 0.9804, 0.8997, 0.5913], ["Al", 0.0516, 0.4545, 0.5871], ["O", 0.3077, 0.937, 0.9534], ["Y", 0.0426, 0.5056, 0.937], ["Al", 0.4342, 0.9026, 0.6694], ["O", 0.064, 0.5514, 0.8163], ["O", 0.3063, 0.9865, 0.6532], ["O", 0.6467, 0.6247, 0.9819], ["Y", 0.1372, 0.1902, 0.905], ["Y", 0.1889, 0.3955, 0.6812], ["O", 0.6197, 0.1636, 0.67], ["Y", 0.4064, 0.7147, 0.742], ["O", 0.6567, 0.6085, 0.8431], ["O", 0.0793, 0.9988, 0.9368], ["Y", 0.5463, 0.5881, 0.5257], ["O", 0.3326, 0.8615, 0.8753], ["Al", 0.9366, 0.9947, 0.6325], ["O", 0.2795, 0.7311, 0.4904], ["Al", 0.9101, 0.2696, 0.6395], ["Y", 0.7992, 0.143, 0.8265], ["Y", 0.8556, 0.3749, 0.7428], ["O", 0.6649, 0.8042, 0.7202], ["O", 0.9883, 0.301, 0.9568], ["O", 0.3655, 0.5776, 0.5549], ["O", 0.4704, 0.746, 0.9509], ["Y", 0.2926, 0.1271, 0.6027], ["O", 0.0004, 0.7091, 0.9562], ["Y", 0.711, 0.6865, 0.7748], ["Al", 0.2721, 0.6255, 0.5971], ["O", 0.9026, 0.4929, 0.5736], ["Al", 0.615, 0.4953, 0.7057], ["O", 0.7221, 0.8075, 0.9075], ["O", 0.2172, 0.5599, 0.9641], ["O", 0.4902, 0.3306, 0.6126], ["O", 0.8236, 0.5965, 0.6403], ["Al", 0.6185, 0.2058, 0.724], ["O", 0.4219, 0.0401, 0.5612], ["O", 0.6579, 0.1551, 0.8778], ["O", 0.9401, 0.4619, 0.4725], ["O", 0.7723, 0.3931, 0.8095], ["O", 0.6746, 0.4826, 0.558], ["Al", 0.6853, 0.9924, 0.9], ["O", 0.4573, 0.434, 0.6962], ["O", 0.7659, 0.3413, 0.6258], ["Y", 0.4183, 0.3946, 0.7622], ["O", 0.7515, 0.7336, 0.4967], ["O", 0.476, 0.1982, 0.7467], ["O", 0.6043, 0.5349, 0.6463], ["Al", 0.1199, 0.2465, 0.5242], ["Al", 0.8951, 0.865, 0.8102], ["O", 0.6996, 0.2606, 0.494], ["O", 0.9247, 0.1382, 0.6092], ["O", 0.7381, 0.8726, 0.8031], ["Y", 0.3008, 0.1289, 0.7167], ["Y", 0.5149, 0.7755, 0.8627], ["O", 0.9134, 0.5499, 0.8837], ["O", 0.2233, 0.302, 0.4837], ["Y", 0.8346, 0.384, 0.5202], ["O", 0.5632, 0.9259, 0.6386], ["O", 0.3365, 0.1416, 0.8992], ["Y", 0.939, 0.7059, 0.597], ["Y", 0.1649, 0.8361, 0.6614], ["O", 0.1451, 0.3852, 0.5506], ["O", 0.4526, 0.9569, 0.4814], ["Y", 0.9206, 0.8881, 0.9156], ["Al", 0.6442, 0.4476, 0.8386], ["O", 0.6604, 0.4079, 0.8931], ["Y", 0.649, 0.7484, 0.6541], ["O", 0.7544, 0.0466, 0.9494]]}, "definitions": "The barrier for holes is the channel's valence edge less the insulator's, and that for electrons is the insulator's conduction edge less the channel's. By our own rule, the glass's valence edge passes over one filled level for every 20 anions, which in oxides usually puts it 0.2 to 0.7 eV under the highest, and with nitrogen can put it further. Its conduction edge passes over up to as many empty levels that are spread over fewer than ten atoms.", "run_times": ["r²SCAN and HSE06 on the channel's crystal in our DFT code (8 atoms): 40 s on 16 vCPUs (AMD EPYC).", "melt, quench and vibrations of the glass with PET-MAD, 6 runs (105 atoms): 1,989 to 2,184 s each on 4 vCPUs (AMD EPYC).", "r²SCAN relaxation of the glass in our DFT code, 6 runs (105 atoms): 94 to 702 s each on 16 vCPUs (AMD EPYC, Intel Xeon).", "levels of the glass in our DFT code, once with HSE06 and twice with dielectric-dependent PBE0, 6 runs (105 atoms): 182 to 399 s each on 16 vCPUs (AMD EPYC, Intel Xeon).", "melt and quench of the insulator on the channel with PET-MAD, 10 runs (229 atoms): 606 to 3,458 s each on 16 vCPUs (AMD EPYC, Intel Xeon).", "r²SCAN relaxation of the stack in our DFT code, 10 runs (229 atoms): 136 to 400 s each on 16 vCPUs (AMD EPYC, Intel Xeon)."]}